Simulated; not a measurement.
{"material": "bilayer HfTeS₄", "family": "van der Waals bilayers", "design": {"layer": "HfTeS4"}, "joint": "bilayer HfTeS₄", "method": "Two layers in vacuum, at 0 K, with their atoms and lattice relaxed in r²SCAN+rVV10 (PAW, 500 eV, and 700 eV for the lattice). They are also pressed up to 1.2 Å closer and relaxed again, and the lower minimum is kept. Stiffnesses are those between the layers' centres of mass, with each plane of atoms free to move as a whole, and that for shear is the mean of two directions. The parted layers keep the joint's lattice. Where a crystal has two unlike gaps that alternate, only one is calculated. Band gaps are found on a k-mesh, where any spin–orbit shift is r²SCAN's, and any shift to HSE06 is interpolated from a mesh that may be coarser. Energies and forces have no spin–orbit coupling or dipole correction. No other stacking, magnetic order or charge-density wave is sought.", "check_against_measurements": {"summary": "Against the shear modes of few-layer graphene, hBN and 18 stacks of chalcogenides, measured by Raman scattering or pump and probe, the mean shear stiffness was 38% off in a change between two of them, and it met the check's bar only without Bi₂Te₃ (Zhao et al., 2014), which had been set aside beforehand. It was too low in every case, and by 26 to 62% in the tellurides, among them MnBi₂Te₄ (Bartram et al., 2022), the only magnet or ternary, and one crystal's softer direction was threefold off (Froehlicher et al., 2017). Against breathing modes the normal stiffness was too low in 17 of 20 crystals, and most of its error is from Bi₂Te₃ and MnBi₂Te₄, whose measurements others contradict. The gap was 0.15 Å wider on average than 26 bulk crystals' (Crystallography Open Database), or 0.08 Å without the four whose outermost atoms are pnictogens. The work of separation missed its bar, and at 0.19 J/m² off in a change did no better than predicting none.", "properties": {"shear stiffness": {"bar": "met", "least_change_taken_as_resolved": "40%"}, "normal stiffness": {"bar": "missed, with an error in a change of 76% on all 20 crystals, against a bar of 28%, and 104% for predicting no change", "least_change_taken_as_resolved": "80%"}, "gap between the layers": {"bar": "missed, with an error in a change of 0.33 Å, against a bar of 0.15, and 0.64 for predicting no change", "least_change_taken_as_resolved": "0.35 Å"}}, "failed": {"work of separation": "an error in a change of 0.19 J/m², against a bar of 0.10 and 0.19 for predicting no change"}}, "start": "The layers began as they lie in a library's structure of the crystal, which a learned potential had relaxed. The library doesn't list that structure as measured. Their gap began at 3.34 Å. Once relaxed, they were pressed 1.2 Å closer and relaxed again, which led to the same energy, within 0.002 J/m².", "spins": "The calculation has no spin polarisation.", "k_mesh": [15, 9], "values": {"normal_stiffness_GPa_per_nm": 49.9, "breathing_mode_per_cm": 30.7, "breathing_mode_share_of_rigid_motion": 1.0, "shear_stiffness_GPa_per_nm": 13.8, "shear_modes_per_cm": [14.8, 17.3], "gap_between_outermost_nuclei_angstrom": 2.942, "nearest_atoms": "S–S", "nearest_distance_angstrom": 3.65, "work_of_separation_J_per_m2": 0.255, "rigid_pull_angstrom_and_J_per_m2": [[-0.3585, 0.0478], [-0.1785, 0.0099], [0.0015, 0.0], [0.1815, 0.0071], [0.3615, 0.0237], [0.5415, 0.0447], [0.7215, 0.067], [0.9015, 0.0887], [1.0815, 0.1088]], "one_layer_as_it_lies_in_the_joint": {"method": "HSE06 plus r²SCAN's spin–orbit shift", "band_gap_eV": 1.7}, "bilayer": {"method": "HSE06 plus r²SCAN's spin–orbit shift", "band_gap_eV": 1.64}}, "structure_before_relaxing": {"lattice_angstrom": [[3.7219, 0.0, 0.0], [0.0, 6.589, 0.0], [0.0, 0.0, 25.92]], "symbols": ["Hf", "Te", "S", "S", "S", "S", "Hf", "Te", "S", "S", "S", "S"], "positions_angstrom": [[1.861, 0.0, 9.811], [0.0, 3.294, 9.811], [0.0, 5.535, 8.382], [1.861, 2.097, 8.331], [0.0, 1.054, 11.239], [1.861, 4.492, 11.29], [1.861, 0.032, 16.109], [0.0, 3.327, 16.109], [0.0, 5.567, 14.681], [1.861, 2.129, 14.63], [0.0, 1.087, 17.538], [1.861, 4.524, 17.589]], "layer": [0, 0, 0, 0, 0, 0, 1, 1, 1, 1, 1, 1]}, "structure": {"lattice_angstrom": [[3.6988, 0.0, 0.0], [0.0, 6.5367, 0.0], [0.0, 0.0, 25.92]], "symbols": ["Hf", "Te", "S", "S", "S", "S", "Hf", "Te", "S", "S", "S", "S"], "positions_angstrom": [[1.849, -0.014, 10.017], [0.0, 3.258, 10.009], [0.0, 5.473, 8.587], [1.849, 2.067, 8.536], [0.0, 1.033, 11.443], [1.849, 4.437, 11.488], [1.849, 0.046, 15.901], [0.0, 3.31, 15.909], [0.0, 5.536, 14.476], [1.849, 2.132, 14.43], [0.0, 1.095, 17.331], [1.849, 4.501, 17.383]], "layer": [0, 0, 0, 0, 0, 0, 1, 1, 1, 1, 1, 1]}, "run_times": ["r²SCAN+rVV10 relaxation of the lattice in the DFT code, 2 runs (12 atoms): 102 to 136 s each on 16 vCPUs (AMD EPYC).", "r²SCAN+rVV10 relaxation (12 atoms): 8 s on 16 vCPUs (AMD EPYC).", "r²SCAN+rVV10 relaxation, 2 runs (6 atoms): 59 s each on 4 vCPUs (AMD EPYC).", "r²SCAN+rVV10 single points, 6 runs (12 atoms): 78 to 401 s each on 16 vCPUs (AMD EPYC, Intel Xeon).", "r²SCAN+rVV10 band edges, 4 runs (6 to 12 atoms): 4 to 17 s each on 16 vCPUs (AMD EPYC).", "r²SCAN spin–orbit band edges, 2 runs (6 to 12 atoms): 59 to 157 s each on 16 vCPUs (AMD EPYC).", "HSE06 band edges, 2 runs (6 to 12 atoms): 70 to 281 s each on 16 vCPUs (AMD EPYC)."]}